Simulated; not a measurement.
{"formula": "CsNiCl3", "space_group": "P6_3/mmc", "property": "infrared spectrum", "method": {"name": "r²SCAN+U+rVV10 (U = 2.4 eV on Ni), from the harmonic vibrations at Γ and the Born charges, with those charges from Berry phases, and with the electronic permittivity in HSE06", "program": "dft", "known_error": "In our tests of r²SCAN on 200 measured infrared and Raman lines of 41 crystals, half of the frequencies were within 1.6% and nine in ten within 7%, soft ones worst, but no intensity was compared with a measurement; none of those tests was on a magnet."}, "notes": ["By symmetry, the optical modes are A1g + E1g + 3E2g, seen in Raman spectra alone; 2A2u + 3E1u, seen in infrared spectra alone; and A2g + 2B1g + B1u + 2B2u + 2E2u, seen in neither.", "Only a few kinds of bond are examined in naming a mode's motion, so it may also stretch others.", "The magnetic order has less symmetry than the atoms, and the modes are averaged over its domains, so any splitting that it causes is left out.", "The lines are at their harmonic, transverse frequencies. Stability away from Γ wasn't calculated. Intensities are areas, averaged over directions and for a mole of the formula as it's written. A relative one has the largest as 100, and is null where symmetry forbids the line. Brackets give the direction of the field that is absorbed. Only the main shares of the kinetic energy are given.", "The remaining notes are on the crystal's structure and ground state.", "In our tests on five chlorides and bromides, the gap in r²SCAN with a U was up to 1.5 eV too narrow.", "r²SCAN+U+rVV10 can choose the wrong magnetic order, or give one to a crystal that really has none."], "caution": "Some of these results are doubtful; see the notes after them.", "values": {"infrared_active_lines": 5, "strongest_line_cm-1": 197, "its_intensity_km_per_mol": 219, "total_intensity_km_per_mol": 510, "highest_polar_longitudinal_frequency_cm-1": 281, "lines": [{"frequency_cm-1": 47, "symmetry": "B1g", "relative_intensity": null, "raman_active": false, "kinetic_energy": "Cs 100%"}, {"frequency_cm-1": 56, "symmetry": "A2u (∥ c)", "relative_intensity": 8, "raman_active": false, "kinetic_energy": "Cs 55%, Cl 26%, Ni 18%"}, {"frequency_cm-1": 58, "symmetry": "E2g", "relative_intensity": null, "raman_active": true, "kinetic_energy": "Cs 96%"}, {"frequency_cm-1": 78, "symmetry": "E1u (⊥ c)", "relative_intensity": 24, "raman_active": false, "kinetic_energy": "Cs 54%, Cl 27%, Ni 19%"}, {"frequency_cm-1": 85, "symmetry": "A2g", "relative_intensity": null, "raman_active": false, "kinetic_energy": "Cl 100%"}, {"frequency_cm-1": 135, "symmetry": "E2u", "relative_intensity": null, "raman_active": false, "kinetic_energy": "Ni 79%, Cl 21%"}, {"frequency_cm-1": 140, "symmetry": "B1u", "relative_intensity": null, "raman_active": false, "kinetic_energy": "Cl 100%"}, {"frequency_cm-1": 141, "symmetry": "E1g", "relative_intensity": null, "raman_active": true, "kinetic_energy": "Cl 100%"}, {"frequency_cm-1": 148, "symmetry": "E2g", "relative_intensity": null, "raman_active": true, "kinetic_energy": "Cl 96%"}, {"frequency_cm-1": 178, "symmetry": "E1u (⊥ c)", "relative_intensity": 11, "raman_active": false, "kinetic_energy": "Cl 88%"}, {"frequency_cm-1": 187, "symmetry": "B2u", "relative_intensity": null, "raman_active": false, "kinetic_energy": "Ni 53%, Cl 47%"}, {"frequency_cm-1": 196, "symmetry": "E2g", "relative_intensity": null, "raman_active": true, "kinetic_energy": "Cl 100%"}, {"frequency_cm-1": 197, "symmetry": "A2u (∥ c)", "relative_intensity": 100, "raman_active": false, "kinetic_energy": "Ni 62%, Cl 38%", "motion": "stretches Ni–Cl"}, {"frequency_cm-1": 205, "symmetry": "E2u", "relative_intensity": null, "raman_active": false, "kinetic_energy": "Cl 79%, Ni 21%", "motion": "stretches Ni–Cl"}, {"frequency_cm-1": 234, "symmetry": "B1g", "relative_intensity": null, "raman_active": false, "kinetic_energy": "Cl 100%"}, {"frequency_cm-1": 254, "symmetry": "E1u (⊥ c)", "relative_intensity": 91, "raman_active": false, "kinetic_energy": "Ni 50%, Cl 50%", "motion": "stretches Ni–Cl"}, {"frequency_cm-1": 271, "symmetry": "A1g", "relative_intensity": null, "raman_active": true, "kinetic_energy": "Cl 100%", "motion": "stretches Ni–Cl"}, {"frequency_cm-1": 284, "symmetry": "B2u", "relative_intensity": null, "raman_active": false, "kinetic_energy": "Cl 53%, Ni 47%", "motion": "stretches Ni–Cl"}]}, "structure": {"cell": {"a": 7.114, "c": 5.914}, "sites": [["Cs", "2c", "1/3", "2/3", 0.25], ["Ni", "2a", 0, 0, 0], ["Cl", "6h", 0.845, 0.69, 0.25]], "relaxed_in": "r²SCAN+U+rVV10 (U = 2.4 eV on Ni)", "starting_structure": "a measured one from the Crystallography Open Database"}, "ground_state": {"method": "r²SCAN+U+rVV10", "program": "dft", "energy_above_hull_meV_per_atom": 0, "magnetic_order": "antiferromagnetic"}, "notes_on_the_results": {"notes": ["Those differ slightly, which adds to the error of any difference between the runs, and can by itself fail a check.", "The field's k-mesh was a little too coarse. So HSE06's response is corrected by half of the change that PBEsol+U shows from that mesh to a converged one, since HSE06's electronic permittivity changed by about that share in our tests. Uncorrected, the mean electronic permittivity is 3.02. In our tests HSE06's electronic permittivity was 5% below the measured one in MnO, and 7 to 25% below PBEsol+U's in four oxides.", "The second strongest line, at 254 cm⁻¹, is 91% as strong as the strongest, so a small error could make them change places.", "The Born charges, as means over directions and each element's atoms, are 1.39 for Cs, 1.80 for Ni and −1.06 for Cl. A line's dipole needn't follow from the mean Born charges, since their principal values run from 1.48 to 2.43 for Ni and from −1.26 to −0.70 for Cl."]}, "run_times": {"this_property": ["r²SCAN+U+rVV10 finite-difference Γ-point phonons with their ground state (20 atoms, 16 k-points, spin-polarised): 2.2 min on 16 vCPUs (AMD EPYC).", "r²SCAN+U+rVV10 single point with Berry-phase polarisation, 13 runs (20 atoms, 32 k-points, spin-polarised): 12 to 24 s each on 16 vCPUs (AMD EPYC), summing to 4.5 min.", "HSE06 single point (20 atoms, 6 k-points, spin-polarised): 19 s on 16 vCPUs (AMD EPYC).", "HSE06 DFPT permittivity and Born charges with their ground state (20 atoms, 6 k-points, spin-polarised): 13 min on 32 vCPUs (AMD EPYC).", "PBEsol+U single point (20 atoms, 16 k-points, spin-polarised): 20 s on 4 vCPUs (AMD EPYC).", "PBEsol+U single point (20 atoms, 80 k-points, spin-polarised): 13 s on 16 vCPUs (AMD EPYC).", "PBEsol+U single point with band energies, 2 runs (20 atoms, 80 k-points, spin-polarised): 22 s (bands at 28 k-points) and 29 s (bands at 58 k-points) on 16 vCPUs (AMD EPYC).", "PBEsol+U DFPT permittivity and Born charges with their ground state (20 atoms, 6 k-points, spin-polarised): 46 s on 16 vCPUs (AMD EPYC).", "PBEsol+U DFPT permittivity and Born charges with their ground state (20 atoms, 16 k-points, further k-points of its own for the field's response, spin-polarised): 41 s on 16 vCPUs (AMD EPYC).", "Together these used 9.6 vCPU-hours."]}}